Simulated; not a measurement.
{"material": "Fd-3m MgAl₂O₄(100) on Fm-3m Ir(100)", "what": "A dielectric film's permittivity, and the inverse capacitance of its ideal interface, calculated in r²SCAN+rVV10", "check_against_measurements": "The interface capacitance from this method failed its check against measurements, so it is only an ideal, abrupt interface's and shouldn't be taken for a real device's. On six measured capacitors it did worse than guessing, being about 60 m²/F too low for two of amorphous Al₂O₃, for which sapphire stood in, and from 7 too low to 9 too high for the others. The permittivities were far better than guessing, but also missed the bars that were set beforehand: the static one through a few crystals with soft modes, and the electronic one narrowly.", "cell": {"method": "Both lattices are from r²SCAN+rVV10 in VASP, and the electrode is strained to fit the film. This is the pair's smallest fit, whose faces needn't be those that would grow. The learned potential PET-MAD, with D3's dispersion, relaxed 32 placings and chose the endings and how the two lie. r²SCAN+rVV10 in our DFT code then relaxed the stack to 0.01 eV/Å, within any symmetry that it nearly had, and with the electrode's last 3 Å held where that potential left it. The DFT runs have no spin. It wasn't searched for unstable modes, and nothing tests whether the two would react.", "film": {"bulk_lattice_lengths_A": [8.062, 8.062, 8.062], "atoms": 154, "thickness_between_outer_atoms_A": 22.9, "plane_at_the_interface_before_relaxing": "4 O and 2 Al"}, "electrode": {"bulk_lattice_lengths_A": [3.833, 3.833, 3.833], "atoms": 45, "thickness_between_outer_atoms_A": 7.7, "plane_at_the_interface_before_relaxing": "9 Ir", "strain_in_the_plane": "−0.8% and −0.8%"}, "shortest_distance_across": "2.03 Å, from the electrode's Ir to the film's O"}, "definitions": "The permittivity is along the film's normal. For a film of thickness t, 1/C per area is t/(ε ε₀) plus this one interface's inverse capacitance, and a capacitor's other interface adds its own. t counts from where the film would begin if all its atoms had the density of its middle, and each Å by which that plane is moved into the film adds 11.29/ε m²/F. A negative value only means that the film acts thinner than t. The added oxide thickness is the same quantity in Å of SiO₂. The electrode's imperfect screening is included. A small part of that, the Fermi level's rise within its bands, was worked out from its levels outside the program. Here t counts from 1.79 Å above the electrode's highest atom. Our DFT code's own output counts t from the input's dielectric_boundary, midway between the two sides, and lacks that small part, so it prints another value.", "with_relaxed_ions": {"method": "r²SCAN+rVV10, on 3×3 k-points with 0.15 eV of Gaussian smearing. A charged sheet over the film draws in 3×10¹² electrons per cm², and the values come from a straight line through the potential's change in the film. The ions relax in its field, at 0 K, with the film free along its normal and in shear but clamped in its plane. Constant forces cancel those that the first relaxation left.", "program": "Our DFT code (PAW, 500 eV)", "known_error": "The permittivity was a median of 4% from measurements at room temperature, on 39 crystals, but four of the five measured above 30 came out 18 to 110% too high. The inverse capacitance failed its check, and in trials on about 40 stacks a thicker film, a tighter relaxation or an electrode's finer k-mesh moved it by up to 0.8 m²/F, but for one that then fell into another structure.", "warnings": ["Some of these results are doubtful; see the notes after them."], "errors_from_the_lines_bend_and_any_leak_alone": {"permittivity": 0.1, "inverse_capacitance_m2_per_F": 0.3}, "static_permittivity": 7.97, "inverse_interface_capacitance_m2_per_F": -1.2, "added_oxide_thickness_A": -0.4, "notes_on_the_results": {"warnings": ["The gate stack's results may be inaccurate because the permittivity varies by 1.5% near the middle of the film. Use a thicker film of one material."]}}, "with_frozen_ions": {"method": "r²SCAN+rVV10, on 3×3 k-points with 0.15 eV of Gaussian smearing. A charged sheet over the film draws in 3×10¹² electrons per cm², and the values come from a straight line through the potential's change in the film. The ions are frozen.", "program": "Our DFT code (PAW, 500 eV)", "known_error": "The permittivity was 5% too high on average, against 36 measured crystals. This inverse capacitance wasn't compared with measurements. A k-mesh twice as fine moved it by up to 0.3 m²/F on ten electrodes. VASP repeated it within 0.5 on five of the six stacks that had a value in both codes.", "errors_from_the_lines_bend_and_any_leak_alone": {"permittivity": 0.005, "inverse_capacitance_m2_per_F": 0.08}, "electronic_permittivity": 2.94, "inverse_interface_capacitance_m2_per_F": 0.8, "added_oxide_thickness_A": 0.3}, "bulk_crystal": {"method": "The dielectric response of the film's bulk crystal in r²SCAN+rVV10, along the film's normal, at 0 K and in a fixed cell", "program": "our DFT code", "known_error": "Against measurements, the electronic value was 5% too high on average (41 crystals). The static one was a median of 5% off (43), but up to 60% too high where a mode is soft, and over three times too high in rutile.", "pressure_at_this_lattice_GPa": 0.7, "static_permittivity": 7.88, "electronic_permittivity": 2.94}, "structure": {"about": "As relaxed above. The first 154 atoms are the film's.", "cell_in_the_plane_A": [[5.7, 5.7], [-5.7, 5.7]], "symbols": "O Al O Mg O O Al Al O O Mg O O Al Al O O Mg O O Al Al O O Mg O O Al Al O O Mg O O Al Al O O Mg O O Al Al O O Mg O O Al Al O O Mg O O Al Al O O Mg O O Al Al O O Mg O O Al Al O O Mg O Al O O Al O Mg O O Al Al O O Mg O O Al Al O O Mg O O Al Al O O Mg O O Al Al O O Mg O O Al Al O O Mg O O Al Al O O Mg O O Al Al O O Mg O O Al Al O O Mg O O Al Al O O Mg O O Al Al O O Mg O Al O Ir Ir Ir Ir Ir Ir Ir Ir Ir Ir Ir Ir Ir Ir Ir Ir Ir Ir Ir Ir Ir Ir Ir Ir Ir Ir Ir Ir Ir Ir Ir Ir Ir Ir Ir Ir Ir Ir Ir Ir Ir Ir Ir Ir Ir", "positions_A": "4.13 6.08 38.12; -2.89 6.83 37.50; 1.24 1.76 37.56; -0.10 5.96 36.96; 2.77 3.97 35.87; -2.76 7.22 35.75; 1.33 2.77 35.84; -1.50 8.60 35.50; -0.14 1.59 35.50; -0.06 4.13 35.75; 2.86 5.55 34.71; -1.29 8.62 33.70; 1.24 2.86 33.82; 0.03 4.30 33.69; -0.01 1.43 33.66; 1.28 5.70 33.58; 4.42 5.69 33.55; 2.79 2.84 32.65; 0.00 1.27 31.77; 0.02 4.44 31.76; -1.43 5.69 31.65; -4.27 5.70 31.65; 2.85 4.42 31.54; -2.85 6.97 31.54; -0.01 2.85 30.64; -4.12 5.70 29.74; -1.58 5.70 29.74; -2.85 7.12 29.63; 2.84 4.27 29.63; -1.58 8.55 29.52; 1.57 2.85 29.52; 0.00 5.70 28.62; 2.85 4.12 27.72; -2.85 7.28 27.72; 1.42 2.85 27.61; -1.43 8.55 27.61; 0.00 1.58 27.50; 0.00 9.82 27.50; -2.85 5.70 26.60; -1.28 8.55 25.70; 1.27 2.85 25.70; 0.00 4.27 25.59; -0.01 1.42 25.59; -4.43 5.70 25.48; -1.28 5.70 25.48; -2.85 8.55 24.58; 0.00 6.97 23.68; 0.00 10.12 23.68; -1.43 5.70 23.57; -4.28 5.70 23.57; 2.84 4.42 23.46; -2.85 6.98 23.46; -0.01 8.54 22.56; -4.13 5.70 21.66; -1.58 5.70 21.66; -2.86 7.13 21.54; 2.84 4.27 21.55; -1.59 8.56 21.44; 1.58 2.85 21.42; 0.00 11.38 20.55; 2.86 4.11 19.61; -2.85 7.28 19.62; 1.44 2.84 19.48; -1.43 8.55 19.53; -0.04 1.58 19.47; 0.02 4.06 19.38; -2.82 5.72 18.43; -1.21 8.48 17.53; 1.26 2.77 17.54; -0.06 4.22 17.41; -0.12 1.38 17.66; -4.52 5.79 17.40; -1.11 5.68 17.60; -2.71 8.33 16.22; 0.23 4.34 15.60; -4.38 5.85 15.54; -2.75 6.48 15.59; -1.57 6.08 38.12; 2.81 6.83 37.50; 1.24 7.46 37.56; -0.10 0.26 36.96; -2.93 3.97 35.87; 2.95 7.22 35.75; 1.33 8.47 35.84; -1.50 2.90 35.50; -0.14 7.29 35.50; -0.06 9.83 35.75; -2.84 5.55 34.71; -1.29 2.92 33.70; 1.24 8.56 33.82; 0.03 10.00 33.69; -0.01 7.13 33.66; -4.42 5.70 33.58; -1.28 5.69 33.55; 2.79 8.54 32.65; 0.00 6.97 31.77; 0.02 10.14 31.76; 4.28 5.69 31.65; 1.43 5.70 31.65; -2.86 4.42 31.54; 2.85 6.97 31.54; -0.01 8.55 30.64; 1.58 5.70 29.74; 4.12 5.70 29.74; 2.85 7.12 29.63; -2.86 4.27 29.63; -1.58 2.85 29.52; 1.57 8.55 29.52; 5.70 5.70 28.62; -2.85 4.12 27.72; 2.85 7.28 27.72; 1.42 8.55 27.61; -1.43 2.85 27.61; 0.00 7.28 27.50; 0.00 4.12 27.50; 2.85 5.70 26.60; -1.28 2.85 25.70; 1.27 8.55 25.70; 0.00 9.97 25.59; 0.00 7.12 25.59; 1.27 5.70 25.48; 4.42 5.70 25.48; 2.85 8.55 24.58; -0.01 1.27 23.68; 0.00 4.42 23.68; 4.27 5.69 23.57; 1.42 5.69 23.57; -2.85 4.43 23.47; 2.85 6.97 23.46; 0.01 2.84 22.55; 1.57 5.69 21.66; 4.12 5.69 21.66; 2.85 7.12 21.56; -2.85 4.29 21.56; -1.58 2.87 21.45; 1.59 8.57 21.46; -0.01 5.63 20.53; -2.86 4.15 19.63; 2.86 7.27 19.67; 1.44 8.55 19.58; -1.45 2.88 19.54; 0.00 7.29 19.54; -0.01 9.81 19.41; 2.95 5.70 18.51; -1.35 2.80 17.54; 1.29 8.44 17.73; 0.02 9.93 17.49; 0.04 7.03 17.72; 1.37 5.68 17.36; 4.50 5.63 17.37; 2.67 8.57 16.35; 1.15 9.77 15.66; 1.81 5.29 15.65; 2.23 7.03 15.19; 1.32 9.92 6.00; -2.49 4.22 7.84; 1.31 9.93 9.77; -2.47 4.21 11.80; 1.28 9.85 13.60; -2.48 6.12 6.00; -0.59 6.12 7.84; -2.50 6.12 9.77; -0.60 6.11 11.71; -2.44 6.16 13.61; -0.58 8.02 6.00; 1.32 8.02 7.84; -0.58 8.01 9.79; 1.32 8.07 11.68; -0.62 8.03 13.50; 3.22 8.02 6.00; -0.59 2.32 7.84; 3.22 8.03 9.79; -0.59 2.33 11.76; 3.29 8.04 13.64; -0.58 4.22 6.00; 1.32 4.22 7.84; -0.58 4.22 9.80; 1.33 4.24 11.74; -0.56 4.21 13.69; 1.32 6.12 6.00; 3.22 6.12 7.84; 1.32 6.13 9.77; 3.24 6.11 11.73; 1.25 6.16 13.47; 5.12 6.12 6.00; -4.39 6.12 7.84; 5.12 6.14 9.81; -4.38 6.11 11.74; 5.16 6.12 13.62; 1.32 2.32 6.00; -2.49 8.02 7.84; 1.32 2.31 9.79; -2.50 8.02 11.71; 1.33 2.30 13.55; 3.22 4.22 6.00; -0.59 9.92 7.84; 3.21 4.22 9.80; -0.60 9.95 11.74; 3.19 4.21 13.71"}, "run_times": ["structure search with the learned potential PET-MAD and D3 (199 atoms): 437 s on 16 vCPUs (Intel Xeon).", "r²SCAN+rVV10 relaxation of the stack in our DFT code (199 atoms): 421 s on 32 vCPUs (AMD EPYC).", "r²SCAN+rVV10 gating of the stack with frozen ions in our DFT code (199 atoms): 881 s on 16 vCPUs (AMD EPYC).", "r²SCAN+rVV10 gating of the stack with relaxed ions in our DFT code (199 atoms): 1,874 s on 32 vCPUs (AMD EPYC).", "r²SCAN+rVV10 dielectric response of the bulk crystal in our DFT code (14 atoms): 46 s on 16 vCPUs (AMD EPYC)."]}